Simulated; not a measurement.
{"property": "core-level binding energies and their shifts (XPS)", "surface": "bare Cu(111)", "species": "Me2S2 (dimethyl disulfide), adsorbed whole. 2 of its S are each bonded to 1 Cu of the surface.", "structure_from": "r²SCAN+rVV10 in our DFT code relaxed it, after a search with a learned potential. It's the lowest structure found in which the adsorbate stays whole, but the search also met a lower product of a reaction. In that functional it lies at -1.27 eV from the clean slab and the free adsorbate.", "series": ["Core levels after adsorption of Me2S2 on the metals, nitrides and oxides that meet in selective deposition, changing the surface"], "slab": "The slab was cut from the bulk crystal, with 4 atomic layers. The lowest 2 are held at the bulk's places. Here its cell has 64 Cu, 2 C, 2 S and 6 H in all, on 0.88 nm², which makes 1.14 of the added species per nm².", "definition": "A binding energy is the energy that takes one electron out of that atom's core shell, with the other electrons relaxed and the nuclei held, as in the main line of an X-ray photoelectron spectrum (XPS). It counts from the Fermi level. For a shift from a gas, the clean face's work function is added. A shift is this line less the other, so that a positive one is a higher binding energy. Its initial-state part is the change in the depth of the shell's Kohn–Sham level without a hole, and its final-state part is the rest, which is negative where the hole is better screened. Satellites, multiplets and vibrations are left out.", "method": "Plane-wave PAW DFT in VASP 6.6.1, in r²SCAN, RPBE and PBEsol, all on that one structure, with a cutoff of 450 eV, real-space projectors, Gaussian smearing of 0.15 eV, a shifted 4×4 mesh, and the Coulomb kernel cut off across the vacuum. The PAW files are Cu, C, S_GW and H. Each energy is the difference of two self-consistent total energies, with and without the hole (ΔSCF). The hole is spherical and has no spin, and the rest of the core is frozen. The runs have no spin. The electron goes to the Fermi level. Our own classical correction, for a charge and its mirror image with the calculated dipole, takes out the repulsion of the hole's periodic images. Charges are Bader's, from critic2, and count the hole's own. They're only a rough guide to a shift, since a hole makes its atom's basin swell, and the border between two atoms of one element moves easily. So a species' gain of Bader electrons overstates what the hole draws from the slab, most of all where its atom is bonded to the surface. A bond here is a distance within about 0.4 Å of the sum of two covalent radii.", "scale": "The calculation gives only differences, so each functional is made to match one measured line of each element, which no shift depends on: S 2p3/2 at 170.2 eV in H2S gas (as given by Jolly, 1980); C 1s at 290.84 eV in CH4 gas (as given by Wang and Chong, 2025); Cu 2p3/2 at 932.7 eV from the Fermi level in copper (as given by the X-Ray Data Booklet).", "known_errors": "Our lab check was on faces of metals, clean and with atoms or small molecules. r²SCAN missed 19 measured shifts of the substrate's own top atoms by 0.07 eV on average, or 20% of their mean size (RPBE by 0.06 eV and PBEsol by 0.06 eV), and by 0.1 at most, and had the right sign in 15 of the 15 of 0.2 eV or more. It missed 34 binding energies by 0.20 eV on average, or 0.05% (RPBE by 0.26 eV and PBEsol by 0.27 eV), and by 0.7 at most. In a change of those from one species or surface to another it missed by 0.29 eV, or 23% of the changes' mean size. That met our own marks. It had no case like this one, with such a species on this sort of substrate, so these values' errors may be larger. On the molecules by which we chose the PAW files, r²SCAN's shifts differed on average from those of all-electron PySCF, whose whole core relaxes, by 0.29 eV for S (6%; 6 molecules; 0.05 eV in the final-state part alone), 0.05 eV for C (1%; 10 molecules; 0.03 eV in the final-state part alone) and 0.09 eV for Cu (16%; 3 molecules; 0.10 eV in the final-state part alone). In tests on Al, Cu or Ru, a line moved by 0.02 eV on average and 0.07 at most with the holes twice as far apart, at the same coverage (6 holes, in PBEsol); by 0.01 eV on average and 0.02 at most with a finer k-mesh (6 holes, in PBEsol); by 0.04 eV on average and 0.14 at most with a cutoff of 600 eV and exact projectors (6 holes, in r²SCAN). At the top of a tall species the holes' distance moved one by 0.11 eV. No thicker slab of a metal was tested. No shift of a surface species from a free molecule was checked against measurements, and such a one also has the error of the face's vacuum level. The lines are for this coverage, and include the field of the species in the other cells. In three PBEsol tests outside metals, a quarter of the coverage moved a line by 0.14 to 0.37 eV, or 14 to 27% of the species' change to the vacuum level. A line also depends on its structure: bonds 0.02 Å shorter moved one molecule's Hf 4f by 0.22 eV.", "substrate": {"about": "Its own lines are of a hole in a supercell of 64 atoms of the bulk crystal, at the slab's calculated lattice. The scales' crystals have lattices of their own, so even a pure metal's line can differ a little from the one that sets its scale.", "binding_energy_eV": {"Cu 2p3/2": {"r²SCAN": 932.8, "RPBE": 932.81, "PBEsol": 932.81}}, "clean_face's_work_function_eV": {"r²SCAN": 4.85, "RPBE": 4.61, "PBEsol": 4.92}, "work_function_with_the_species_in_r²SCAN_eV": 3.33}, "lines": [{"line": "S 2p3/2", "atom": "S1", "which_is": "S in Me2S2, bonded to C and S, and to Cu of the surface", "atoms_like_it_with_itself": 2, "bond_lengths_ang": {"C": [1.82], "S": [2.1], "surface Cu": [2.31]}, "height_over_the_clean_face's_outermost_heavy_atom_ang": 2.4, "binding_energy_eV": {"r²SCAN": 163.51, "RPBE": 163.47, "PBEsol": 163.51}, "shifts": [{"from": "free Me2S2's S bonded to C and S", "eV": {"r²SCAN": -0.89, "RPBE": -1.11, "PBEsol": -0.86}, "initial-state_part_in_r²SCAN_eV": 2.4, "final-state_part_in_r²SCAN_eV": -3.29}], "in_r²SCAN": {"bader_charge_without_and_with_the_hole_e": [-0.02, -0.16], "species'_gain_of_bader_electrons_with_the_hole": 0.94, "correction_for_the_hole's_images_already_included_eV": 0.0}}, {"line": "C 1s", "atom": "C2", "which_is": "C in Me2S2, bonded to 3 H and S", "atoms_like_it_with_itself": 2, "bond_lengths_ang": {"H": [1.09, 1.09, 1.09], "S": [1.82]}, "height_over_the_clean_face's_outermost_heavy_atom_ang": 3.3, "binding_energy_eV": {"r²SCAN": 285.53, "RPBE": 285.46, "PBEsol": 285.4}, "shifts": [{"from": "free Me2S2's C bonded to 3 H and S", "eV": {"r²SCAN": -0.7, "RPBE": -0.93, "PBEsol": -0.75}, "initial-state_part_in_r²SCAN_eV": 1.64, "final-state_part_in_r²SCAN_eV": -2.34}], "in_r²SCAN": {"bader_charge_without_and_with_the_hole_e": [-0.15, -1.15], "species'_gain_of_bader_electrons_with_the_hole": 0.65, "correction_for_the_hole's_images_already_included_eV": -0.04}}, {"line": "Cu 2p3/2", "atom": "Cu3", "which_is": "surface Cu bonded to 9 Cu, and to S of the species", "atoms_like_it_with_itself": 2, "bond_lengths_ang": {"Cu": "2.50 to 2.61", "species S": [2.31]}, "height_over_the_clean_face's_outermost_heavy_atom_ang": 0.1, "binding_energy_eV": {"r²SCAN": 932.86, "RPBE": 932.86, "PBEsol": 932.86}, "shifts": [{"from": "the substrate's own line", "eV": {"r²SCAN": 0.06, "RPBE": 0.05, "PBEsol": 0.05}, "initial-state_part_in_r²SCAN_eV": 0.12, "final-state_part_in_r²SCAN_eV": -0.06}], "in_r²SCAN": {"bader_charge_without_and_with_the_hole_e": [0.08, 0.58], "correction_for_the_hole's_images_already_included_eV": 0.0}}], "agreement_of_the_functionals": {"shifts_whose_sign_they_agree_on": 2, "shifts_whose_sign_they_disagree_on": 0, "other_shifts_within_0.1_eV_of_zero_in_one_or_more": 1, "their_mean_span": "0.16 eV, or 30% of the shifts' mean size"}, "clean_face's_top_atoms'_binding_energies_in_r²SCAN_eV": ["Cu bonded to 9 Cu, 0.0 Å deep: 932.48", "Cu bonded to 12 Cu, 2.0 Å deep: 932.77"], "structure": {"about": "In Å, with z along the outward normal. The atoms with lines are numbered, and the rest of the species and the slab's nearest atoms follow.", "cell_ang": [[10.07, 0.0, 0.0], [-5.035, 8.721, 0.0], [0.0, 0.0, 21.0]], "atoms": ["S1 0.00 0.00 0.00", "C2 1.57 -0.11 0.91", "Cu3 -0.98 -2.13 -2.28", "C -2.20 -1.89 0.91", "S -0.64 -2.00 0.00", "H -2.66 -2.88 0.80", "H -2.85 -1.15 0.44", "H -2.01 -1.66 1.95", "H 1.38 -0.34 1.95", "H 2.21 -0.85 0.44", "H 2.02 0.88 0.80", "Cu 0.34 0.12 -2.28", "Cu -2.22 -4.30 -2.37", "Cu -3.50 -2.10 -2.38", "Cu -0.94 -3.55 -4.38", "Cu 0.32 -4.30 -2.38", "Cu -2.19 -1.39 -4.38", "Cu 0.30 -1.37 -4.35", "Cu -2.25 0.10 -2.41", "Cu 1.61 -2.12 -2.41", "Cu -7.21 0.08 -2.39", "Cu -0.96 2.29 -2.38", "Cu -3.45 -6.44 -2.37", "Cu -3.46 -3.56 -4.40", "Cu 4.09 -2.10 -2.36", "Cu -4.73 0.08 -2.37"]}, "run_times": ["the ground state of a slab in VASP, in PBEsol and then RPBE and then r²SCAN (74 atoms): 4,650 s on 16 vCPUs (Intel Xeon).", "a core hole of a slab in VASP, in PBEsol and then RPBE and then r²SCAN, 3 runs (74 atoms): 1,265 to 2,307 s each on 16 vCPUs (AMD EPYC)."]}